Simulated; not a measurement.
{"formula": "RbHoSeS", "space_group": "R3m", "property": "band gap", "method": {"name": "HSE06, without phonons or spin–orbit coupling", "program": "our DFT code", "known_error": "In our tests on six semiconductors with 4f electrons in the core, HSE06's gap was narrower than the measured one, mostly an edge of absorption, by 0.35 eV on average and by up to 0.6."}, "notes": ["Real 4f levels can lie within the gap, and absorb light below it.", "Coordinates of k are in the reciprocal axes of the conventional cell.", "The remaining notes are on the crystal's structure and ground state.", "Ho is calculated as trivalent, with its 4f electrons held in the core, so their moment and levels are left out. Its PAW file is pslibrary's, regenerated with an added f projector that was set by agreement with VASP."], "structure": {"cell": {"a": 4.09, "c": 23.264}, "sites": [["Rb", "3a", 0, 0, 0], ["Ho", "3a", 0, 0, 0.4948], ["Se", "3a", 0, 0, 0.23], ["S", "3a", 0, 0, 0.7669]], "relaxed_in": "r²SCAN+rVV10", "starting_structure": "a calculated one from the Open Quantum Materials Database"}, "values": {"band_gap_eV": 2.85, "gap_type": "indirect", "valence_top_at": "Γ", "conduction_bottom_at": "zone-boundary point k = (0, 0.5, 1)", "least_direct_gap_eV": 3.67, "least_direct_gap_at": "zone-boundary point k = (0, 0.5, 1)"}, "ground_state": {"method": "r²SCAN+rVV10", "program": "our DFT code", "energy_above_hull_meV_per_atom": 5, "band_gap_eV": 2.33, "magnetic_order_without_4f_moments": "none"}, "run_times": {"this_property": ["Our DFT code, HSE06 single point with band energies (4 atoms, 100 k-points, bands at 2 k-points): 16 s on 16 vCPUs (AMD EPYC)."]}}